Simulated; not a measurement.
{"formula": "BaIr4S8", "space_group": "C2/m", "property": "Bader charges", "method": {"name": "r²SCAN, with Bader's analysis of the density", "program": "our DFT code", "known_error": "In our tests on over 100 crystals, our DFT code's and VASP's mean charges of an element differed by 0.01 e in the median, and by about 0.3 e at most, in perchlorates, where our DFT code's match a calculation with all the electrons."}, "notes": ["Sites are numbered by element in the order of the structure's list, and are given only where an element's atoms differ by 0.05 e or more.", "A Bader charge is not an oxidation state: in a salt it's usually smaller, and in an alloy it also counts how the atoms share the space.", "Our own script averages the atoms' charges, and gives any maximum of the density on a bond between two like atoms of a non-metal or metalloid to those atoms.", "The values leave out spin–orbit coupling.", "The remaining notes are on the crystal's structure and ground state.", "The gap in r²SCAN is typically 20 to 30% too narrow, by our tests."], "values": {"mean_charges_e": {"Ba": 1.48, "Ir": 0.61, "S": -0.49}, "charges_of_unlike_sites_e": {"S1": -0.49, "S2": -0.64, "S3": -0.6, "S4": -0.24}, "mean_basin_volumes_Å3": {"Ba": 25.5, "Ir": 15.8, "S": 19.0}}, "structure": {"cell": {"a": 15.326, "b": 3.638, "c": 11.002, "beta": 128.4}, "sites": [["Ba", "2a", 0, 0, 0], ["Ir", "4i", 0.1324, 0, 0.4658], ["Ir", "4i", 0.3357, 0, 0.1819], ["S", "4i", 0.0477, 0, 0.761], ["S", "4i", 0.2954, 0, 0.9309], ["S", "4i", 0.3341, 0, 0.6493], ["S", "4i", 0.3949, 0, 0.4291]], "relaxed_in": "r²SCAN", "starting_structure": "a calculated one from the Alexandria database"}, "ground_state": {"method": "r²SCAN", "program": "our DFT code", "energy_above_hull_meV_per_atom": 0, "magnetic_order": "none"}, "run_times": {"this_property": ["Our DFT code, r²SCAN single point with Bader charges (13 atoms, 180 k-points): 26 s on 4 vCPUs (AMD EPYC)."]}}